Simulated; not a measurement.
{"formula": "La2Pt4AgSn3", "space_group": "P-4m2", "property": "electric field gradients and quadrupole couplings", "method": {"name": "r²SCAN", "program": "dft", "known_error": "In our tests on 74 crystals, 83 quadrupole couplings of various elements lay typically 10% from the measured ones, and within 25% four times in five, though small ones can be far off."}, "notes": ["Spin–orbit coupling is left out, which can move the gradients at and beside Pt and Sn. In our tests it moved some heavy elements' by next to nothing, and Bi's in Bi₂Se₃ by over half."], "caution": "Some of these results are doubtful; see the notes after them.", "values": {"sites": null}, "structure": {"cell": {"a": 4.551, "c": 10.817}, "sites": [["La", "2g", 0, 0.5, 0.254], ["Pt", "1a", 0, 0, 0], ["Pt", "1b", 0.5, 0.5, 0], ["Pt", "2g", 0, 0.5, 0.6351], ["Ag", "1c", 0.5, 0.5, 0.5], ["Sn", "1d", 0, 0, 0.5], ["Sn", "2g", 0, 0.5, 0.8731]], "relaxed_in": "r²SCAN", "starting_structure": "a calculated one from the Alexandria database"}, "ground_state": {"method": "r²SCAN", "program": "dft", "energy_above_hull_meV_per_atom": 56, "magnetic_order": "none"}, "notes_on_the_results": {"notes": ["The gradients are for atoms at rest. Vzz is the tensor's principal value of largest size, in 10²¹ V/m², and η its asymmetry. A site's number counts its element's sites in the structure's order. None is given as a value, since a gradient at Pt didn't settle.", "The gradient at Pt1 didn't settle, since its Vzz of about +0.50 changes by 0.37 on a coarser mesh of k-points.", "At Pt2, Vzz = −1.48 along c and η = 0. A coarser mesh of k-points changes it by 11%.", "At Pt3, Vzz = +18.4 at right angles to c and η = 0.60.", "By Löwdin's projections, Pt2's d orbitals hold 9.10 electrons, and dxy + dx²−y² − (dxz + dyz)/2 − dz² is +0.03, with z along the axis of Vzz; Pt3's d orbitals hold 9.12 electrons, and dxy + dx²−y² − (dxz + dyz)/2 − dz² is −0.07, with z along the axis of Vzz. These counts move charge from anions to cations, so they compare only between sites with like neighbours, and to about 0.03 electron. A positive imbalance makes Vzz more positive, but uneven p orbitals, which aren't counted, often outweigh it.", "Vzz at other sites: La −3.64, Ag +5.95, Sn1 −2.06, Sn2 −3.81.", "At another element's site that isn't called unsure, a coarser mesh of k-points may change the gradient by up to a quarter, or by 0.04 × 10²¹ V/m² where it is small."]}, "run_times": {"this_property": ["r²SCAN single point with electric field gradients (10 atoms, 1,690 k-points, 800 eV cutoff): 84 s on 16 vCPUs (AMD EPYC).", "r²SCAN single point with electric field gradients (10 atoms, 784 k-points, 800 eV cutoff): 3.7 min on 4 vCPUs (AMD EPYC).", "r²SCAN single point (10 atoms, 384 k-points): 49 s on 4 vCPUs (AMD EPYC).", "Together these used 40 vCPU-minutes."]}}